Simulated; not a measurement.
{"formula": "SnSi(PO4)2", "space_group": "C2/m", "property": "lattice thermal conductivity", "of": {"temperature_K": 300}, "method": {"name": "harmonic phonons by finite displacements in r²SCAN", "program": "Our DFT code for the forces and phonopy 4.13 for the interpolation, with our own scripts for the force constants and sums", "known_error": "In our tests of r²SCAN, 11 of 136 crystals with a measured structure had an imaginary mode, and in 7 crystals whose lowest mode was at 20i to 73i cm⁻¹, VASP's lay within 9 cm⁻¹ of it."}, "notes": ["Wavevectors q are in the reciprocal axes of the conventional cell.", "The values leave out spin–orbit coupling.", "The remaining notes are on the crystal's structure and ground state.", "The gap in r²SCAN is typically 20 to 30% too narrow, by our tests."], "values": {"conductivity_W_per_m_K": null}, "structure": {"cell": {"a": 7.768, "b": 4.988, "c": 7.259, "beta": 93.33}, "sites": [["Sn", "2a", 0, 0, 0], ["Si", "2c", 0, 0, 0.5], ["P", "4i", 0.3625, 0, 0.7018], ["O", "4i", 0.2191, 0, 0.5504], ["O", "4i", 0.3076, 0, 0.8981], ["O", "8j", 0.0237, 0.2477, 0.3245]], "relaxed_in": "r²SCAN", "starting_structure": "a calculated one from the Alexandria database"}, "ground_state": {"method": "r²SCAN", "program": "our DFT code", "energy_above_hull_meV_per_atom": 48, "magnetic_order": "none"}, "notes_on_the_results": {"notes": ["No conductivity was calculated, since the Boltzmann equation needs every phonon to be real.", "There are imaginary modes at 6 of the 6 wavevectors that were calculated. The lowest calculated mode is 87i cm⁻¹ at q = (1/2, 1/2, 0). It has 77% of its kinetic energy on Sn and 20% on O. Sn moves furthest. So the crystal would distort at 0 K, unless zero-point motion prevents it. Heat can make such a structure stable, which harmonic phonons can't show."]}, "run_times": {"this_property": ["Our DFT code, r²SCAN single point, 27 runs (12 atoms, 128 k-points): 8 to 27 s each on 4 vCPUs (AMD EPYC), summing to 8.0 min.", "Our DFT code, r²SCAN single point, 74 runs (24 atoms, 64 k-points): 9 to 16 s each on 16 vCPUs (AMD EPYC), summing to 14 min.", "Our DFT code, r²SCAN DFPT permittivity and Born charges with their ground state (12 atoms, 75 k-points, further k-points of its own for the field's response): 11 s on 16 vCPUs (AMD EPYC).", "phonopy, phonon spectrum and thermal properties from given force constants (12 atoms): 4 s on 4 vCPUs (AMD EPYC).", "phonopy, phonon density of states from given force constants (12 atoms): 2 s on 4 vCPUs (AMD EPYC).", "Together these used 4.4 vCPU-hours."]}}